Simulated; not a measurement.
{"formula": "MnBO3", "space_group": "C2/c", "property": "infrared spectrum", "method": {"name": "r²SCAN+U (U = 1.7 eV on Mn), from the harmonic vibrations at Γ and the Born charges, with those charges from Berry phases, and with the electronic permittivity in HSE06", "program": "dft", "known_error": "In our tests of r²SCAN on 200 measured infrared and Raman lines of 41 crystals, half of the frequencies were within 1.6% and nine in ten within 7%, soft ones worst, but no intensity was compared with a measurement; none of those tests was on a magnet."}, "notes": ["In our tests HSE06's electronic permittivity was 5% below the measured one in MnO, and 7 to 25% below PBEsol+U's in four oxides.", "By symmetry, the optical modes are 5Ag + 7Bg, seen in Raman spectra alone; and 7Au + 8Bu, seen in infrared spectra alone.", "Only a few kinds of bond are examined in naming a mode's motion, so it may also stretch others.", "The lines are at their harmonic, transverse frequencies. Stability away from Γ wasn't calculated. Intensities are areas, averaged over directions and for a mole of the formula as it's written. A relative one has the largest as 100, and is null where symmetry forbids the line. Brackets give the direction of the field that is absorbed. Only the main shares of the kinetic energy are given.", "The remaining notes are on the crystal's structure and ground state.", "In our tests on oxides, the gap in r²SCAN with a U missed measured ones by 0.5 eV on average, and was about as often too wide as too narrow.", "r²SCAN+U can choose the wrong magnetic order, or give one to a crystal that really has none."], "values": {"infrared_active_lines": 15, "strongest_line_cm-1": 1197, "its_intensity_km_per_mol": 1900, "total_intensity_km_per_mol": 5068, "highest_polar_longitudinal_frequency_cm-1": 1378, "lines": [{"frequency_cm-1": 189, "symmetry": "Bg", "relative_intensity": null, "raman_active": true, "kinetic_energy": "O 82%, B 18%", "motion": "shifts BO₃ groups"}, {"frequency_cm-1": 204, "symmetry": "Au (∥ b)", "relative_intensity": 1, "raman_active": false, "kinetic_energy": "Mn 80%, O 20%", "motion": "stretches Mn–O"}, {"frequency_cm-1": 234, "symmetry": "Au (∥ b)", "relative_intensity": 1, "raman_active": false, "kinetic_energy": "O 64%, Mn 36%", "motion": "turns BO₃ groups"}, {"frequency_cm-1": 236, "symmetry": "Bu (⊥ b)", "relative_intensity": 10, "raman_active": false, "kinetic_energy": "Mn 51%, O 43%"}, {"frequency_cm-1": 258, "symmetry": "Bu (⊥ b)", "relative_intensity": 3, "raman_active": false, "kinetic_energy": "O 57%, Mn 42%"}, {"frequency_cm-1": 291, "symmetry": "Ag", "relative_intensity": null, "raman_active": true, "kinetic_energy": "O 89%", "motion": "shifts BO₃ groups"}, {"frequency_cm-1": 292, "symmetry": "Bu (⊥ b)", "relative_intensity": 3, "raman_active": false, "kinetic_energy": "O 61%, Mn 39%"}, {"frequency_cm-1": 310, "symmetry": "Bg", "relative_intensity": null, "raman_active": true, "kinetic_energy": "O 98%", "motion": "turns BO₃ groups"}, {"frequency_cm-1": 337, "symmetry": "Bu (⊥ b)", "relative_intensity": 8, "raman_active": false, "kinetic_energy": "O 55%, Mn 37%", "motion": "stretches Mn–O"}, {"frequency_cm-1": 355, "symmetry": "Au (∥ b)", "relative_intensity": 5, "raman_active": false, "kinetic_energy": "Mn 85%, O 15%"}, {"frequency_cm-1": 357, "symmetry": "Bg", "relative_intensity": null, "raman_active": true, "kinetic_energy": "O 84%, B 16%", "motion": "shifts BO₃ groups"}, {"frequency_cm-1": 425, "symmetry": "Ag", "relative_intensity": null, "raman_active": true, "kinetic_energy": "O 95%", "motion": "turns BO₃ groups"}, {"frequency_cm-1": 446, "symmetry": "Bg", "relative_intensity": null, "raman_active": true, "kinetic_energy": "O 81%, B 19%", "motion": "turns BO₃ groups"}, {"frequency_cm-1": 463, "symmetry": "Bu (⊥ b)", "relative_intensity": 16, "raman_active": false, "kinetic_energy": "O 55%, Mn 30%, B 15%", "motion": "stretches Mn–O"}, {"frequency_cm-1": 500, "symmetry": "Au (∥ b)", "relative_intensity": 22, "raman_active": false, "kinetic_energy": "Mn 50%, O 43%", "motion": "stretches Mn–O"}, {"frequency_cm-1": 630, "symmetry": "Ag", "relative_intensity": null, "raman_active": true, "kinetic_energy": "O 92%", "motion": "bends BO₃ groups"}, {"frequency_cm-1": 637, "symmetry": "Bg", "relative_intensity": null, "raman_active": true, "kinetic_energy": "O 91%", "motion": "bends BO₃ groups"}, {"frequency_cm-1": 649, "symmetry": "Au (∥ b)", "relative_intensity": 6, "raman_active": false, "kinetic_energy": "O 90%", "motion": "bends BO₃ groups"}, {"frequency_cm-1": 675, "symmetry": "Bu (⊥ b)", "relative_intensity": 5, "raman_active": false, "kinetic_energy": "O 79%, B 19%", "motion": "bends BO₃ groups"}, {"frequency_cm-1": 703, "symmetry": "Bu (⊥ b)", "relative_intensity": 20, "raman_active": false, "kinetic_energy": "B 58%, O 40%", "motion": "bends BO₃ groups"}, {"frequency_cm-1": 725, "symmetry": "Bg", "relative_intensity": null, "raman_active": true, "kinetic_energy": "B 61%, O 39%", "motion": "bends BO₃ groups"}, {"frequency_cm-1": 926, "symmetry": "Ag", "relative_intensity": null, "raman_active": true, "kinetic_energy": "O 100%", "motion": "stretches B–O symmetrically"}, {"frequency_cm-1": 941, "symmetry": "Au (∥ b)", "relative_intensity": 0, "raman_active": false, "kinetic_energy": "O 99%", "motion": "stretches B–O symmetrically"}, {"frequency_cm-1": 1197, "symmetry": "Ag", "relative_intensity": null, "raman_active": true, "kinetic_energy": "B 76%, O 24%", "motion": "stretches B–O antisymmetrically"}, {"frequency_cm-1": 1197, "symmetry": "Au (∥ b)", "relative_intensity": 100, "raman_active": false, "kinetic_energy": "B 74%, O 25%", "motion": "stretches B–O antisymmetrically"}, {"frequency_cm-1": 1227, "symmetry": "Bu (⊥ b)", "relative_intensity": 66, "raman_active": false, "kinetic_energy": "B 74%, O 26%", "motion": "stretches B–O antisymmetrically"}, {"frequency_cm-1": 1274, "symmetry": "Bg", "relative_intensity": null, "raman_active": true, "kinetic_energy": "B 74%, O 26%", "motion": "stretches B–O antisymmetrically"}]}, "structure": {"cell": {"a": 8.234, "b": 4.543, "c": 5.825, "beta": 122.88}, "sites": [["Mn", "4c", 0.25, 0.25, 0], ["B", "4e", 0, 0.2352, 0.25], ["O", "4e", 0, 0.5404, 0.25], ["O", "8f", 0.1507, 0.0871, 0.2653]], "relaxed_in": "r²SCAN+U (U = 1.7 eV on Mn)", "starting_structure": "a calculated one from the Materials Project"}, "ground_state": {"method": "r²SCAN+U", "program": "dft", "energy_above_hull_meV_per_atom": 0, "magnetic_order": "ferromagnetic"}, "notes_on_the_results": {"notes": ["The Born charges, as means over directions and each element's atoms, are 3.44 for Mn, 2.41 for B and −1.95 for O. A line's dipole needn't follow from the mean Born charges, since their principal values run from 2.69 to 3.97 for Mn, from 0.81 to 3.57 for B and from −3.04 to −0.90 for O.", "The remaining notes are on the crystal's structure and ground state.", "The gap depends on the magnetic order: on the k-points of the final runs in r²SCAN+U, an order with opposed spins at +7.6 meV per Mn has a gap about 0.5 eV wider than the given order's."]}, "run_times": {"this_property": ["r²SCAN+U finite-difference Γ-point phonons with their ground state (10 atoms, 400 k-points, spin-polarised): 7.2 min on 16 vCPUs (Intel Xeon).", "r²SCAN+U single point with Berry-phase polarisation, 16 runs (10 atoms, 8×8×8 k-mesh, spin-polarised): 10 to 34 s each on 16 vCPUs (Intel Xeon), summing to 7.5 min.", "HSE06 single point (10 atoms, 100 k-points, spin-polarised): 83 s on 16 vCPUs (Intel Xeon).", "HSE06 DFPT permittivity and Born charges with their ground state (10 atoms, 100 k-points, further k-points of its own for the field's response, spin-polarised): 4.7 min on 16 vCPUs (Intel Xeon).", "Together these used 5.6 vCPU-hours."]}}